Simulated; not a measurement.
{"formula": "Cs2KScBr6", "space_group": "Fm-3m", "property": "refractive index and optical absorption", "method": {"name": "r²SCAN+rVV10 by independent particles, moved to HSE06's gap, without excitons, local fields, phonons or spin–orbit coupling", "program": "dft", "known_error": "In our tests on 54 crystals with direct gaps over 1.2 eV, it missed the refractive index measured below the gap by 3% on average, while Abbe numbers were about a quarter too high, and absorption near the edge was often only half the measured."}, "notes": ["The onsets rest on HSE06's gap, which is too narrow in such halides, and leave out excitons, which lower a real edge and so take back part of that error. In our tests on five, that gap lay from 1.5 eV under the measured edge of absorption to 0.3 above it.", "The remaining notes are on the crystal's structure and ground state.", "The gap of a halide in r²SCAN+rVV10 is typically 25 to 35% too narrow, by our tests."], "caution": "Some of these results are doubtful; see the notes after them.", "values": {"refractive_index_at_long_wavelengths": 1.74, "electronic_permittivity": 3.03, "refractive_index_at_589_nm": 1.78, "abbe_number": 28, "onset_of_direct_absorption_at_1_per_μm_eV": 4.9, "onset_above_band_gap_eV": 0.2, "onset_of_direct_absorption_at_10_per_μm_eV": 5.06, "direct_absorption_at_589_nm_per_μm": 0, "efficiency_of_an_ideal_solar_cell_0.5_μm_thick_by_direct_absorption_percent": 0.0}, "structure": {"cell": {"a": 11.372}, "sites": [["Cs", "8c", 0.25, 0.25, 0.25], ["K", "4a", 0, 0, 0], ["Sc", "4b", 0.5, 0.5, 0.5], ["Br", "24e", 0.2686, 0, 0]], "relaxed_in": "r²SCAN+rVV10", "starting_structure": "a calculated one from the Materials Project"}, "ground_state": {"method": "r²SCAN+rVV10", "program": "dft", "energy_above_hull_meV_per_atom": 14, "magnetic_order": "none"}, "notes_on_the_results": {"notes": ["Every transition is moved up by 1.00 eV, which makes the least direct gap 4.71 eV, as in HSE06. That is also its band gap, to within 0.02 eV.", "The transition across r²SCAN+rVV10's least direct gap, at X, is forbidden or nearly so: its Kane energy 2|p|²/m is under 0.01 eV. The first transition at that point whose mean Kane energy is 1 eV or more lies 0.42 eV higher.", "Up to 12 eV, the mean ε₂, smoothed by 0.1 eV, has peaks of 3.4 at 5.3 eV, 3.1 at 6.6 eV, 5.4 at 8.0 eV and 2.8 at 10.7 eV.", "Spin–orbit coupling, which is left out, narrows the band gap by 0.09 eV, and may move the onsets by as much."]}, "run_times": {"this_property": ["HSE06 single point with band energies (10 atoms, 16 k-points, bands at 2 k-points): 15 s on 16 vCPUs (Intel Xeon).", "r²SCAN+rVV10 single point with independent-particle optics (10 atoms, 4×4×4 k-mesh, 108 bands, k·p interpolation between the k-points): 45 s on 4 vCPUs (Intel Xeon).", "r²SCAN+rVV10 single point with independent-particle optics (10 atoms, 4×4×4 k-mesh, 1 k-point for the optics, 35 empty bands): 14 s on 4 vCPUs (AMD EPYC).", "Together these used 7.9 vCPU-minutes."]}}